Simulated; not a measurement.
{"formula": "YSc5Pd4", "space_group": "P4/mmm", "property": "relaxed structure and formation energy", "method": {"name": "r²SCAN", "program": "dft", "known_error": "On alloys and other crystals with few anions or none in our tests, it missed measured formation enthalpies by 0.05 eV per atom and volumes by 1.5% on average. Its competing phases and elements may have used any of our builds. Put on one zero, their energies agreed within 0.13 meV per atom in nine of ten, but about one magnetic run in fifty ended in another state."}, "notes": ["A learned potential took the relaxation's first steps, and DFT finished it. No distortion of lower symmetry was looked for, except any that an order of spins or orbitals brings, so the crystal may be unstable against one.", "The hull is built from a list of measured and predicted phases of these elements, in the same method. Most of those were relaxed by a learned potential and then loosely by DFT, which in a few left the potential's cell as it was.", "In our tests the cohesive energies of 22 transition metals missed by 0.4 eV per atom on average, and a compound carries its elements' errors in proportion.", "The states at the Fermi level are averaged over about 0.1 eV.", "A label such as Sc1 counts that element's sites, in the structure's order.", "The formation energy is relative to hcp Y (ferromagnetic in r²SCAN, unlike the real metal; the moments lower that metal by about 40 meV per Y atom), hcp Sc (ferromagnetic in r²SCAN, unlike the real metal; the moments lower that metal by about 40 meV per Sc atom) and fcc Pd (ferromagnetic in r²SCAN, unlike the real metal; the moments lower that metal by about 10 meV per Pd atom).", "Our list of phases has no other structure of this formula, so none was compared."], "caution": "Some of these results are doubtful; see the notes after them.", "values": {"formation_energy_eV_per_atom": -0.698, "energy_above_hull_meV_per_atom": 65, "cohesive_energy_eV_per_atom": 4.76, "band_gap_eV": 0.0, "states_at_fermi_level_per_eV_per_atom": 0.78, "unenhanced_sommerfeld_coefficient_mJ_per_K2_per_mol_of_atoms": 1.84, "density_g_per_cm3": 6.12, "volume_Å3_per_atom": 20.05, "magnetic_order": "antiferromagnetic", "kind_of_order_is_decided_in_this_method": true, "net_moment_μB_per_formula_unit": 0.0, "dimensions_of_bonding": 3, "is_polar": false, "nearest_neighbours_Å": {"Sc–Pd": 2.84, "Y–Y": 3.31}, "neighbours": {"Y": "4 Y at 3.31 Å and 8 Sc at 3.50 Å [cuboctahedron]", "Sc1": "8 Pd at 2.86 Å and 6 Sc (2 at 3.28 and 4 at 3.31 Å)", "Sc2": "4 Pd at 2.84 Å, 5 Sc (1 at 3.24 and 4 at 3.31 Å) and 4 Y at 3.50 Å", "Sc3": "8 Pd at 2.86 Å and 6 Sc (1 at 3.24, 1 at 3.28 and 4 at 3.31 Å)", "Pd1": "8 Sc (4 at 2.84 and 4 at 2.86 Å) and 5 Pd (1 at 3.27 and 4 at 3.31 Å)", "Pd2": "8 Sc at 2.86 Å and 6 Pd (1 at 3.27, 1 at 3.29 and 4 at 3.31 Å)"}, "lowest_mixture_of_other_formulas": [{"formula": "Sc2Pd", "space_group": "Fd-3m", "share_of_atoms": 0.6, "formation_energy_eV_per_atom": -0.662, "structure_is_from": "the Materials Project"}, {"formula": "ScPd", "space_group": "Pm-3m", "share_of_atoms": 0.2, "formation_energy_eV_per_atom": -0.908, "structure_is_from": "the Materials Project"}, {"formula": "YPd", "space_group": "Cmcm", "share_of_atoms": 0.2, "formation_energy_eV_per_atom": -0.921, "structure_is_from": "the Materials Project"}], "energy_above_that_mixture_meV_per_atom": 65}, "structure": {"cell": {"a": 3.314, "c": 18.256}, "sites": [["Y", "1a", 0, 0, 0], ["Sc", "1d", 0.5, 0.5, 0.5], ["Sc", "2h", 0.5, 0.5, 0.1427], ["Sc", "2h", 0.5, 0.5, 0.3204], ["Pd", "2g", 0, 0, 0.2307], ["Pd", "2g", 0, 0, 0.4099]], "relaxed_in": "r²SCAN", "before_relaxation": {"source": "a calculated one from the Alexandria database", "space_group": "P4/mmm", "cell": {"a": 3.315, "c": 18.326}, "sites": [["Y", "1a", 0, 0, 0], ["Sc", "1d", 0.5, 0.5, 0.5], ["Sc", "2h", 0.5, 0.5, 0.1384], ["Sc", "2h", 0.5, 0.5, 0.3179], ["Pd", "2g", 0, 0, 0.2284], ["Pd", "2g", 0, 0, 0.4088]]}}, "notes_on_the_results": {"notes": ["DFT often gives a metal weak moments that the real one lacks, so this one's may not be real.", "In its magnetic order, a distortion strains the crystal by up to 0.2%, which is averaged out in the structure that is given."]}, "run_times": {"relaxation_and_ground_state": ["The learned potential PET-MAD, first guess at the structure, which DFT may not use (10 atoms): 10 s on 4 vCPUs (AMD EPYC).", "r²SCAN single point, 8 runs: from 9 s (10 atoms, 162 k-points, light settings) to 66 s (20 atoms, 81 k-points, spin-polarised, light settings) on 4 vCPUs (AMD EPYC), summing to 3.4 min.", "r²SCAN single point, 9 runs (spin-polarised): from 18 s (10 atoms, 484 k-points) to 4.8 min (40 atoms, 72 k-points, light settings) on 16 vCPUs (AMD EPYC), summing to 11 min.", "r²SCAN relaxation, 3 runs (spin-polarised, 4 steps): from 17 s (10 atoms, 196 k-points) to 2.4 min (40 atoms, 120 k-points) on 16 vCPUs (AMD EPYC), summing to 4.0 min.", "r²SCAN single point with band energies (20 atoms, 220 k-points, bands at 138 k-points, spin-polarised): 1.9 min on 16 vCPUs (AMD EPYC).", "Together these used 4.7 vCPU-hours."]}}